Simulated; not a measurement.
{"formula": "Ba2Ni2Zn7", "space_group": "P-1", "property": "electric field gradients and quadrupole couplings", "method": {"name": "r²SCAN", "program": "our DFT code", "known_error": "In our tests on 74 crystals, 83 quadrupole couplings of various elements lay typically 10% from the measured ones, and within 25% four times in five, though small ones can be far off."}, "notes": ["The gradients are for atoms at rest. Vzz is the tensor's principal value of largest size. A coupling is the size of eQVzz/h, for the isotope's tabulated quadrupole moment Q (Stone, IAEA, INDC(NDS)-0833, 2021). A site's number counts its element's sites in the structure's order.", "The gradient at Ni is less sure than the known error says. In our repeats of gradients over 0.3 × 10²¹ V/m² that passed our other checks, our DFT code's and VASP's sizes differed by over a quarter at 17 of 48 sites of Ni and 12 of 44 of Ir, against 4% of all others."], "caution": "Some of these results are doubtful; see the notes after them.", "values": {"sites": {"Ba": {"Vzz_1e21_V_per_m2": -8.63, "asymmetry": 0.59, "isotope": "137Ba", "quadrupole_coupling_size_MHz": 49.2, "highest_NQR_line_MHz": 26.0}, "Ni": {"Vzz_1e21_V_per_m2": -2.1, "asymmetry": 0.37, "isotope": "61Ni", "quadrupole_coupling_size_MHz": 8.24, "highest_NQR_line_MHz": 4.22}, "Zn1": {"Vzz_1e21_V_per_m2": -10.4, "asymmetry": 0.35, "Vzz_axis": "towards a neighbouring Ni", "isotope": "67Zn", "quadrupole_coupling_size_MHz": 30.8, "highest_NQR_line_MHz": 9.02}, "Zn2": {"Vzz_1e21_V_per_m2": -8.43, "asymmetry": 0.99, "isotope": "67Zn", "quadrupole_coupling_size_MHz": 24.9, "highest_NQR_line_MHz": 6.58}, "Zn3": {"Vzz_1e21_V_per_m2": -9.28, "asymmetry": 0.33, "Vzz_axis": "along its bonds to Ni and Zn", "isotope": "67Zn", "quadrupole_coupling_size_MHz": 27.4, "highest_NQR_line_MHz": 8.05}, "Zn4": {"Vzz_1e21_V_per_m2": -7.2, "asymmetry": 0.98, "isotope": "67Zn", "quadrupole_coupling_size_MHz": 21.3, "highest_NQR_line_MHz": 5.64}}}, "structure": {"cell": {"a": 4.856, "b": 6.79, "c": 7.048, "alpha": 103.46, "beta": 92.44, "gamma": 90.34}, "sites": [["Ba", "2i", 0.496, 0.6748, 0.7941], ["Ni", "2i", 0.1152, 0.9714, 0.3363], ["Zn", "1a", 0, 0, 0], ["Zn", "2i", 0.0044, 0.3158, 0.5191], ["Zn", "2i", 0.0123, 0.6642, 0.12], ["Zn", "2i", 0.3966, 0.1131, 0.6536]], "relaxed_in": "r²SCAN", "starting_structure": "a calculated one from the Alexandria database"}, "ground_state": {"method": "r²SCAN", "program": "our DFT code", "energy_above_hull_meV_per_atom": 66, "magnetic_order": "none"}, "notes_on_the_results": {"notes": ["At Ba and Ni, a coarser mesh of k-points may change the gradient by up to a quarter, or by 0.04 × 10²¹ V/m² where it is small.", "Where the asymmetry is near 1, Vzz's sign and axis say little."]}, "run_times": {"this_property": ["Our DFT code, r²SCAN single point with electric field gradients, 2 runs (11 atoms): 25 s (400 k-points) and 56 s (864 k-points) on 16 vCPUs (AMD EPYC)."]}}